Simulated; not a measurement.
{"formula": "In3Sn4Bi", "space_group": "Pmn2_1", "property": "Mössbauer parameters", "of": {"nucleus": "119Sn"}, "method": {"name": "r²SCAN", "program": "dft", "known_error": "In our tests its isomer shifts missed 27 measured ones by 0.12 mm/s on average, and its splittings were typically a quarter off, and too large for tin(II)."}, "notes": ["The parameters are for atoms at rest. Velocities are for the γ ray of 23.87 keV. The splitting has the sign of eQVzz, for the excited level's tabulated quadrupole moment Q of −132 mb (Stone, IAEA, INDC(NDS)-0833, 2021). A site's number counts its element's sites in the structure's order.", "The isomer shift is against CaSnO₃ or SnO₂, from the density at the nucleus by a straight line that is fitted to the measured shifts of 27 sites. How well it ranks similar crystals hasn't been tested.", "Spin–orbit coupling is left out, which can move the gradients at and beside In, Sn and Bi. In our tests it moved some heavy elements' by next to nothing, and Bi's in Bi₂Se₃ by over half.", "The remaining notes are on the crystal's structure and ground state.", "r²SCAN puts grey tin, the reference for Sn, about 0.1 eV per atom too far below white tin, the metal (against the real difference in Mehl et al., arXiv:2010.07168). So a metal's formation energy can be about 0.1 eV too high for each Sn atom, as our fit to measured intermetallics also finds, with a wide scatter. That changes its energy above the hull only where elemental Sn is a competing phase."], "caution": "Some of these results are doubtful; see the notes after them.", "values": {"sites": {"Sn1": {"isomer_shift_mm_per_s": 2.4, "quadrupole_splitting_mm_per_s": -0.31, "Vzz_1e21_V_per_m2": 3.65, "asymmetry": 0.33, "Vzz_axis": "along b (towards a neighbouring Sn)"}, "Sn2": {"isomer_shift_mm_per_s": 2.4, "quadrupole_splitting_mm_per_s": -0.13}, "Sn3": {"isomer_shift_mm_per_s": 2.62, "quadrupole_splitting_mm_per_s": -0.73, "Vzz_1e21_V_per_m2": 8.02, "asymmetry": 0.78, "Vzz_axis": "at 86° to its shortest bond (to Sn)"}}, "mean_isomer_shift_mm_per_s": 2.51}, "structure": {"cell": {"a": 8.468, "b": 6.275, "c": 8.612}, "sites": [["In", "2a", 0, -0.2362, 0], ["In", "4b", 0.2271, 0.9797, 0.3028], ["Sn", "2a", 0, -0.0012, 0.5755], ["Sn", "2a", 0, 0.4965, 0.5744], ["Sn", "4b", 0.2344, 0.4908, 0.3087], ["Bi", "2a", 0, 0.2671, 0.0814]], "relaxed_in": "r²SCAN", "starting_structure": "a calculated one from the Alexandria database"}, "ground_state": {"method": "r²SCAN", "program": "dft", "energy_above_hull_meV_per_atom": 108, "magnetic_order": "none"}, "notes_on_the_results": {"notes": ["At Sn1, a coarser mesh of k-points changes the quadrupole splitting by 0.02 mm/s.", "At Sn2, a coarser mesh of k-points changes the quadrupole splitting by 0.04 mm/s.", "So its gradient, in 10²¹ V/m², isn't given as a value: Vzz = +1.60 at 70° to its shortest bond (to Sn) and η = 0.26.", "By Löwdin's projections, Sn1's valence shell holds 1.45 s and 2.53 p electrons, of which the p orbital along the axis of Vzz holds 0.81 electrons, and the two across it 0.86 each on average; Sn2's valence shell holds 1.51 s and 2.47 p electrons, of which the p orbital along the axis of Vzz holds 0.81 electrons, and the two across it 0.83 each on average; Sn3's valence shell holds 1.54 s and 2.38 p electrons, of which the p orbital along the axis of Vzz holds 0.73 electrons, and the two across it 0.82 each on average. These counts move charge from anions to cations, so they compare only between sites with like neighbours, and to about 0.03 electron. In our tests an imbalance of under 0.2 electron followed the gradient poorly. In a few test crystals an s electron was worth about +3.6 mm/s of shift, and a p electron −0.4.", "The remaining notes are on the crystal's structure and ground state.", "The crystal's relaxation moved far from the starting structure."]}, "run_times": {"this_property": ["r²SCAN single point with electric field gradients, 2 runs (16 atoms): 31 s (200 k-points) and 65 s (400 k-points) on 16 vCPUs (Intel Xeon).", "r²SCAN single point (16 atoms, 200 k-points): 44 s on 16 vCPUs (Intel Xeon).", "Together these used 37 vCPU-minutes."]}}